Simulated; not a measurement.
{"formula": "HgCdSeS", "space_group": "R3m", "property": "point defect", "of": {"defect": "Li on Hg's site"}, "method": {"name": "DD-RSH-CAM supercell at one k-point, with the atoms held where r²SCAN+rVV10 left them after a search in PBEsol, and corrected for its size", "program": "VASP 6.6.1, with our DFT code for the band gap and the permittivities, and pydefect 0.10.1 for the correction", "known_error": "Four deep acceptors' levels were 0.4 to 1.2 eV deeper than measured."}, "notes": ["Those differ slightly, which adds to the error of any difference between the runs, and can by itself fail a check.", "Only the nearest neighbours are listed, so longer bonds may be left out.", "A shallow level's depth isn't the hybrid's own, since the model takes its mass and permittivity from the study in r²SCAN.", "The remaining notes are on the crystal's structure and ground state.", "The ground state's two gaps alone don't show whether spin–orbit coupling has inverted the bands."], "caution": "Some of these results are doubtful; see the notes after them.", "values": {"host_band_gap_eV": 0.91, "stable_charges": [0, -1], "transition_levels": [{"charges": "0/-1", "above_valence_band_eV": 0.03, "below_conduction_band_eV": 0.88, "kind": "shallow acceptor"}]}, "structure": {"cell": {"a": 4.239, "c": 20.782}, "sites": [["Hg", "3a", 0, 0, 0], ["Cd", "3a", 0, 0, 0.4917], ["Se", "3a", 0, 0, 0.6192], ["S", "3a", 0, 0, 0.1227]], "relaxed_in": "r²SCAN+rVV10", "starting_structure": "a calculated one from the Alexandria database"}, "ground_state": {"method": "r²SCAN+rVV10", "program": "our DFT code", "energy_above_hull_meV_per_atom": 37, "magnetic_order": "none"}, "notes_on_the_results": {"notes": ["Charges from +1 to −1 were calculated, in a supercell of 48 atoms whose images lie 11.2 Å apart. There, at one mean-value k-point, away from Γ, VASP relaxed ten defect structures with PBEsol, and then, with r²SCAN+rVV10, the best at each charge that the defect held. A relaxation stops, often at its first step in the second functional, once it is predicted to gain under 4 meV more in the first or 8 meV in the second, and that gain is counted. One that runs out of steps may have up to 50 meV left. The size correction (after Kumagai and Oba) uses a static permittivity of 13.1 to 15.6 by axis, from our DFT code's perturbation theory with r²SCAN. That functional gives this crystal a direct gap of only 0.21 eV, so the permittivity is a rough one, from a coarse k-mesh that avoids the points of high symmetry.", "VASP then ran DD-RSH-CAM on two of the defect's structures and on the perfect cell, with the atoms held. Those are the states that were stable in r²SCAN or might become so, and the hybrid hasn't tested any other charge. The valence-band top is the perfect cell's highest level, moved by r²SCAN's step from its k-point to the true top, and the gap of 0.9 eV is DD-RSH-CAM's by our DFT code. These values leave out spin–orbit coupling, which narrows the ground state's gap by 0.08 eV. DD-RSH-CAM's share of exact exchange falls from 100% at short range to 11% at long range, which is the inverse of the crystal's electronic permittivity, and is half way between at 0.4 Å.", "As the Fermi level rises through the gap, the defect's charge goes from 0 to −1. (0/−1) is shallow: no deeper state of its hole was found, and a hydrogen-like model with a calculated band mass of 0.51 free-electron masses binds it by roughly 0.032 eV. No positive state was found to be stable in the gap.", "Counting from the valence-band top, the study from r²SCAN+rVV10's energies, in HSE06's gap of 0.7 eV, has (0/−1) shallow, about 0.032 eV from the valence-band top by a hydrogen-like model.", "At a charge of −1, it has 1 S at 2.35 Å and 3 Se at 2.51 Å, where Hg had 1 S at 2.55 Å and 3 Se at 2.64 Å.", "In DD-RSH-CAM some of the charge is in a band at a charge of 0, so that state is left out.", "These further numbers aren't settled. A state at a charge of 0 isn't counted, since some of the charge is in a band. If it is counted, then by DD-RSH-CAM's own states, at 0 and −1, (0/−1) lies 0.09 eV above the valence-band top. The energy of so spread a hole depends on the cell. At its one k-point, the perfect crystal's highest filled level lies 0.19 eV below the valence-band top, and the hole gains up to 0.18 eV by exchange with itself.", "The remaining notes are on the crystal's structure and ground state.", "In r²SCAN+rVV10, a gap as narrow as this crystal's is often half the real one, or less."]}, "run_times": {"this_property": ["Our DFT code, r²SCAN DFPT permittivity and Born charges with their ground state (4 atoms, 392 k-points, 1,568-point k-mesh for the density and further k-points of its own for the field's response): 65 s on 16 vCPUs (AMD EPYC).", "Our DFT code, RPA@r²SCAN dielectric matrix at one q-point with its ground state (4 atoms, 4 k-points, 968 empty bands, 150 eV screening cutoff): 7 s on 16 vCPUs (AMD EPYC).", "Our DFT code, DD-RSH-CAM single point (4 atoms, 196 k-points): 60 s on 16 vCPUs (AMD EPYC).", "Our DFT code, DD-RSH-CAM's screened stand-in single point with band energies, 2 runs (4 atoms, 196 k-points): 56 s (bands at 1 k-point) and 91 s (bands at 3 k-points) on 16 vCPUs.", "Our DFT code, r²SCAN single point, 2 runs (4 atoms): 6 s (108 k-points) and 12 s (392 k-points) on 4 vCPUs (AMD EPYC).", "Our DFT code, r²SCAN single point with band energies, 4 runs (4 atoms, 242 k-points): from 7 s (bands at 12 k-points) to 20 s (bands at 150 k-points) on 4 vCPUs (AMD EPYC), summing to 45 s.", "Our DFT code, HSE06 single point with band energies, 2 runs (4 atoms, 196 k-points): 29 s (bands at 1 k-point) and 58 s (bands at 3 k-points) on 16 vCPUs (AMD EPYC).", "Our DFT code, r²SCAN single point with band energies (4 atoms, 196 k-points, bands at 4 k-points): 8 s on 4 vCPUs (Intel Xeon Platinum 8488C).", "Our DFT code, r²SCAN DFPT permittivity and Born charges with their ground state (4 atoms, 108 k-points): 4.6 min on 4 vCPUs (Intel Xeon Platinum 8259CL).", "Our DFT code, r²SCAN DFPT Γ-point phonons with their ground state (4 atoms, 108 k-points): 3.9 min on 4 vCPUs (Intel Xeon 6975P-C).", "pydefect, finite-size charge corrections, 10 runs: 2 to 3 s each on 4 vCPUs (AMD EPYC), summing to 23 s.", "Its runs, timed or not, include those on the perfect crystal, and the semilocal search for the defect's structures."]}}